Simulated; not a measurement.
{"conductor": "TiSi2 (C54)", "space_group": "Fddd", "boundary": "(011) twin boundary", "disorientation_deg": 88, "guest": "Ti in place of Si", "series": ["The resistance that guests add to the (011) twin boundary of TiSi2 (C54)", "The resistance that Ti adds to conductors' grain boundaries"], "method": "Landauer transmission at zero bias between two semi-infinite perfect crystals, from plane-wave PAW DFT in our DFT code, in r²SCAN, PBEsol and LAK (the meta-GGA of Lebeda, Aschebrock and Kümmel), all on one structure. The junction's potential comes from a slab of 98 atoms, with about 15 Å or more of each crystal, k-points that span 38 Å or more, a Gaussian smearing of 0.1 eV and no search for lower electronic states. Each crystal's potential comes from a bulk run of its own. The plane waves fade out smoothly around 360 eV in r²SCAN, 330 eV in PBEsol and 570 eV in LAK. The conductance per area, G, is averaged over the electrons' energies at 300 K, with the atoms at rest, and is summed over 1,217 inequivalent k-points in r²SCAN, which the program refined. With G₁ and G₂ the perfect crystals' ballistic conductances, the specific resistance is 1/G − (1/G₁ + 1/G₂)/2, a formula that takes the arriving electrons' directions to be randomised. 1 fΩ m² is 10⁻¹⁵ Ω m². Those sizes and methods are of the cell with 3.53 guests per nm². The clean boundary has the same cutoffs, in its own repeat.", "structure_found_by": "The clean boundary is flat, ordered and at 0 K. 1,394 trials on interatomic potentials, ranked by the learned potential PET-MAD, proposed its forms, at the crystal's own composition. r²SCAN relaxed the best in a periodic bicrystal, whose boundaries are about 12 Å apart, and this is the lowest that ended soundly, or the simplest that ties with it. It was then set between two perfect crystals at r²SCAN's lattice, which were held at the offset of that bicrystal's grains, and r²SCAN relaxed the 19 Å between them again, in a slab with about 7 Å or more of each. At 0.88 guests per nm², a learned potential proposed the guest's sites, r²SCAN relaxed 2 of them, and the lowest sound one was taken. Each denser cell starts from that site in a smaller repeat, with no new search, so it needn't be the lowest form at its coverage, and whether it would form wasn't calculated. Every cell was relaxed as a bicrystal with guests at one of its two boundaries, whose grains could part and slide, and then between perfect crystals as the clean one was. The guests are an ordered array, and not a random one. The dilute guest had no moment over 0.1 μB, so no cell has spin.", "tests": "On 15 ordered grain boundaries in 11 conductors, 25 Å of each crystal in the slab changed the resistance by at most 0.5%. Relaxing a region about 10 Å thicker around each of those boundaries changed its resistance by at most 2%. As a second code, SIESTA with TBtrans repeated 200 of our smaller ordered boundaries in PBEsol, on the same structures and by the same formula. Of those, 95 had a guest, and 183 were drawn at random. It gave no result on 2 more. Our DFT code's whole resistance differed from SIESTA's by a median 1.3%, and by at most 20%. In seven null tests, in which the guest was the host's own atom in a shaken supercell, the resistance came within 1.5% of the clean boundary's, and our margin for a real change is twice that. Without the refined run, what the guests add in the main method moved by a median 0.2% of the clean boundary's resistance, and by at most 3%, in 51 cells of 19 cases. A null test at copper's coherent twin was then 3.6% off, so without that run the margin is 7% at a boundary that reflects under a tenth.", "lab_check": "We found no usable measurement of what a known amount of an impurity adds to a boundary's resistance. On elemental metals' clean boundaries this method missed its lab check, as in earlier studies, since real polycrystals resisted up to several times as much.", "the_dilute_site": {"about": "In r²SCAN, PBEsol and RPBE, on r²SCAN's structures, scaled to each method's lattice, at a fixed length and at 0 K. A negative energy favours the boundary over the guest's lowest such site in the bulk. In 20 tests, twice the area moved such an energy by about 0.04 eV on average (3 to 6% of the mean size), and by 0.2 eV at most. The lab check above isn't of these energies.", "sort": "in place of Si", "distance_from_the_boundary's_plane_A": 1.33, "segregation_energy_eV": {"r²SCAN": -0.08, "PBEsol": -0.12, "RPBE": -0.12}}, "by_coverage": [{"guests_per_nm2": 0.88, "guests'_spacing_along_their_rows_and_between_those_A": [11.2, 10.1], "doubts": ["Some of these results are doubtful; see the notes after them."], "results": {"r²SCAN": {"specific_resistance_fOhm_m2": 1.07, "conductance_per_fOhm_m2": 0.3691, "perfect_crystal's_ballistic_conductance_per_fOhm_m2": 0.612, "percent_of_channels_reflected": 39.7, "program's_estimate_of_the_k_sum's_error_in_the_conductance_percent": 0.8}, "PBEsol": {"specific_resistance_fOhm_m2": 1.05, "conductance_per_fOhm_m2": 0.3725, "perfect_crystal's_ballistic_conductance_per_fOhm_m2": 0.611, "percent_of_channels_reflected": 39.1, "program's_estimate_of_the_k_sum's_error_in_the_conductance_percent": 0.8}, "LAK": {"specific_resistance_fOhm_m2": 1.06, "conductance_per_fOhm_m2": 0.3724, "perfect_crystal's_ballistic_conductance_per_fOhm_m2": 0.615, "percent_of_channels_reflected": 39.5, "program's_estimate_of_the_k_sum's_error_in_the_conductance_percent": 0.7}}, "clean_boundary's_specific_resistance_fOhm_m2": {"r²SCAN": 0.827, "PBEsol": 0.783, "LAK": 0.814}, "added_resistance_fOhm_m2": {"r²SCAN": 0.247, "PBEsol": 0.266, "LAK": 0.245}, "added_as_percent_of_the_clean": {"r²SCAN": 30, "PBEsol": 34, "LAK": 30}, "agreement": "All 3 methods with a value have it raise the resistance, by 30% to 34%.", "in_r²SCAN": {"guest's_neighbours_within_1.25_times_its_shortest_bonds_A": {"Si": [2.47, 2.53, 2.58, 2.69, 2.81, 3.07], "Ti": [2.57, 2.65, 2.68, 2.87, 2.99]}, "widening_over_the_clean_boundary_A": 0.04, "grains'_slide_from_the_start_A": 0.03, "largest_change_in_a_distance_under_3.5_A_from_the_start_A": 0.01, "guest's_Bader_charge_e": 0.97}, "notes_on_the_results": {"doubts": ["In r²SCAN and PBEsol and LAK this cell or the clean one lacks the second, refined self-consistent run, so their difference is less sure."]}}, {"guests_per_nm2": 3.53, "guests'_spacing_along_their_rows_and_between_those_A": [4.8, 5.9], "doubts": ["Some of these results are doubtful; see the notes after them."], "results": {"r²SCAN": {"specific_resistance_fOhm_m2": 1.71, "conductance_per_fOhm_m2": 0.2986, "perfect_crystal's_ballistic_conductance_per_fOhm_m2": 0.611, "percent_of_channels_reflected": 51.2, "program's_estimate_of_the_k_sum's_error_in_the_conductance_percent": 0.7}, "PBEsol": {"specific_resistance_fOhm_m2": 1.7, "conductance_per_fOhm_m2": 0.2999, "perfect_crystal's_ballistic_conductance_per_fOhm_m2": 0.611, "percent_of_channels_reflected": 50.9, "program's_estimate_of_the_k_sum's_error_in_the_conductance_percent": 0.7}, "LAK": {"specific_resistance_fOhm_m2": 1.71, "conductance_per_fOhm_m2": 0.3, "perfect_crystal's_ballistic_conductance_per_fOhm_m2": 0.615, "percent_of_channels_reflected": 51.2, "program's_estimate_of_the_k_sum's_error_in_the_conductance_percent": 0.7}}, "clean_boundary's_specific_resistance_fOhm_m2": {"r²SCAN": 0.827, "PBEsol": 0.783, "LAK": 0.814}, "added_resistance_fOhm_m2": {"r²SCAN": 0.886, "PBEsol": 0.914, "LAK": 0.894}, "added_as_percent_of_the_clean": {"r²SCAN": 107, "PBEsol": 117, "LAK": 110}, "agreement": "All 3 methods with a value have it raise the resistance, by 107% to 117%.", "in_r²SCAN": {"guest's_neighbours_within_1.25_times_its_shortest_bonds_A": {"Si": [2.47, 2.52, 2.6, 2.72, 2.84], "Ti": [2.6, 2.64, 2.76, 2.86, 2.96]}, "widening_over_the_clean_boundary_A": 0.16, "grains'_slide_from_the_start_A": 0.2, "largest_change_in_a_distance_under_3.5_A_from_the_start_A": 0.21, "guest's_Bader_charge_e": 0.96}, "notes_on_the_results": {"doubts": ["In r²SCAN and PBEsol and LAK this cell or the clean one lacks the second, refined self-consistent run, so their difference is less sure."]}}], "the_boundary": {"about": "In r²SCAN, for the clean boundary in the periodic bicrystal. A bond joins unlike atoms within 3.47 Å. An atom is disturbed if its neighbours lie, as a root mean square, over a tenth of the shortest bond from their places in either grain.", "lattice_constants_A": [4.779, 8.228, 8.521], "energy_J_m2": 0.273, "excess_volume_A3_per_A2": 0.12, "repeat's_area_A2": 28.3, "the_boundary's_plane_is": "a mirror", "disturbed_atoms_per_nm2": 35.3, "net_bonds_missing_per_nm2": 0.0, "shortest_distances_A": {"bicrystal": {"Si–Si": 2.31, "Si–Ti": 2.48, "Ti–Ti": 3.18}, "bulk": {"Si–Si": 2.52, "Si–Ti": 2.55, "Ti–Ti": 3.19}}}, "structure_at_3.53_guests_per_nm2": {"guest's_place_among_the_atoms_between_counted_from_0": 16, "repeat_in_the_plane_A": [[4.7789, 0.0, 0.0], [0.0, 5.9227, 0.0]], "lower_crystal": {"fills_the_heights_below_A": 2.524, "vectors_A": [[-4.7789, 0.0, 0.0], [0.0, -5.9227, 0.0], [2.3894, 2.8576, 2.9596]], "atoms_A": [["Ti", 4.173, 1.486, 5.964], ["Ti", 2.978, 1.59, 3.005], ["Si", 1.783, 0.765, -0.917], ["Si", 1.783, 2.623, 1.007], ["Si", 2.978, -0.339, 1.007], ["Si", 2.978, 3.519, 5.002]]}, "atoms_between_A": [["Ti", 1.783, 4.548, 3.002], ["Ti", 2.979, 1.583, 3.003], ["Si", 4.176, 5.473, 3.967], ["Si", 0.587, 2.513, 3.963], ["Si", 2.978, 3.508, 4.994], ["Si", 1.775, 0.547, 5.0], ["Ti", 4.174, 1.492, 5.968], ["Ti", 0.581, 4.442, 5.993], ["Si", 1.785, 2.395, 6.876], ["Si", 2.994, 5.361, 6.905], ["Si", 0.59, 0.491, 7.989], ["Si", 4.147, 3.428, 8.066], ["Ti", 2.995, 1.307, 8.84], ["Ti", 1.781, 4.361, 8.872], ["Si", 4.28, 5.283, 9.922], ["Si", 0.72, 2.209, 10.042], ["Ti", 3.174, 3.162, 10.717], ["Si", 1.968, 0.15, 10.852], ["Ti", 0.724, 4.108, 12.072], ["Ti", 4.261, 1.038, 12.109], ["Si", 3.072, 3.12, 13.188], ["Si", 1.885, 0.171, 13.228], ["Si", 0.712, 2.171, 14.083], ["Si", 4.283, 5.09, 14.125], ["Ti", 3.114, 1.232, 15.115], ["Ti", 1.904, 4.19, 15.131], ["Si", 0.711, 0.307, 16.066], ["Si", 4.31, 3.251, 16.083], ["Si", 3.114, 5.219, 17.113], ["Si", 1.913, 2.25, 17.112], ["Ti", 0.721, 4.29, 18.071], ["Ti", 4.307, 1.327, 18.076], ["Si", 3.113, 3.358, 19.036], ["Si", 1.915, 0.398, 19.035], ["Si", 4.306, 5.325, 20.066], ["Si", 0.723, 2.363, 20.067], ["Ti", 3.112, 1.434, 21.031], ["Ti", 1.916, 4.395, 21.031]], "upper_crystal": {"fills_the_heights_above_A": 21.512, "vectors_A": [[4.7789, 0.0, 0.0], [0.0, 5.9227, 0.0], [-2.3894, -2.8576, 2.9596]], "atoms_A": [["Ti", 0.722, 4.294, 18.072], ["Ti", 1.917, 4.19, 15.112], ["Si", 3.111, 5.015, 11.191], ["Si", 3.111, 3.158, 13.114], ["Si", 1.917, 6.119, 13.114], ["Si", 1.917, 2.262, 17.11]]}}, "run_times": ["r²SCAN relaxation between two leads, in our DFT code (66 atoms): 9 s on one H200.", "r²SCAN relaxation of a bicrystal and its third vector, in our DFT code (192 atoms): 121 s on 32 vCPUs (AMD EPYC).", "r²SCAN relaxation of a bicrystal and its third vector, in our DFT code (192 atoms): 12 s on one H200.", "r²SCAN relaxation between two leads, in our DFT code, 2 runs (66 to 264 atoms): 56 to 201 s each on 32 vCPUs (AMD EPYC, Intel Xeon).", "r²SCAN transmission in our DFT code, 2 runs (98 to 392 atoms): 80 to 496 s each on one H100.", "PBEsol transmission in our DFT code, 2 runs (98 to 392 atoms): 83 to 550 s each on one H100.", "LAK transmission in our DFT code, 2 runs (98 to 392 atoms): 109 to 790 s each on one H100.", "r²SCAN transmission in our DFT code (98 atoms): 1,299 s on 32 vCPUs (Intel Xeon).", "PBEsol transmission in our DFT code (98 atoms): 476 s on 32 vCPUs (Intel Xeon).", "LAK transmission in our DFT code (98 atoms): 1,517 s on 32 vCPUs (Intel Xeon).", "r²SCAN relaxation of a bicrystal and its third vector, in our DFT code, 2 runs (48 atoms): 20 to 44 s each on 16 vCPUs (AMD EPYC)."]}